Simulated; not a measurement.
{"material": "amorphous SiO₂/largely crystalline HfO₂ with an oxide layer of 50% Nb and 50% W", "family": "dipole layers between amorphous silica and largely crystalline hafnia", "design": {"dopant": "W", "codopant": "Nb", "share": 50}, "added_cations_1e14_per_cm2": {"Nb": 3.63, "W": 3.63}, "method": "Learned potentials made this structure. NEP89 quenched the two films, and PET-MAD relaxed them, and then, with every mass set to 25 u, melted the middle of the stack at 5000 K, held it at 3200 K for 4.5 ps, cooled it to 1400 K in 9 ps and then to 100 K, and relaxed it. r²SCAN at 500 eV (PAW, Γ point, dipole correction) then relaxed it for up to 12 steps, towards 0.12 eV/Å. Atoms tagged 0 stayed where the potentials put them, and those tagged 2 moved as one body. The undoped stacks' and crystalline oxides' values were calculated beforehand in the DFT code, with the same PAW files. A threshold shift is the vacuum step of a blank, which is the same stack with a layer of HfO₂, less this stack's.", "check_against_measurements": "This method missed its check: for six elements, differences between mean shifts were 0.32 V off, where 0.25 was allowed and predicting no change gives 0.44. That supports a large change's direction, and not its size. The other quantities are unchecked. No measured shift was compared for Nb. No measured shift was compared for W.", "limits": "There is no silicon channel, gate metal or fixed charge, and the layer was put at the interface by hand. The potentials have no explicit long-range electrostatics. PET-MAD's energies favour large dipoles more than r²SCAN's do, so it probably exaggerates differences between layers. The slab's free faces can set its gap. The melt's height is fixed by an assumed volume for each oxide, which the added thickness mostly repeats.", "note": "This is one small glass. Its step scatters from glass to glass by 0.6 to 1.2 V, depending on the layer, so only the mean of many is a prediction. A state's shares are as the DFT code divides it among the atoms, and another division would give other shares.", "zero_of_the_shifts": "The blank only adds HfO₂ to HfO₂, which should shift nothing, yet its vacuum step lies 0.26 ± 0.05 V from that of the stack with no layer, for an unknown cause. So the zero of these shifts is unsure by about that much, and those from the blank were mostly more negative than the measured ones. This layer's mean shift is negative from the blank and positive from the stack with no layer, so the calculation doesn't show which way it moves a threshold.", "threshold_shift_of_all_cells_V": {"mean": -0.251, "standard_error": 0.067, "cells": 125, "mean_from_the_stack_with_no_layer": 0.015}, "r2SCAN": {"vacuum_step_hafnia_less_silica_eV": -0.605, "slab_gap_eV": 2.388, "highest_filled_state_shares": {"Si": 0.0, "O": 0.95, "Hf": 0.05, "Nb": 0.0, "W": 0.0}, "lowest_empty_state_shares": {"Si": 0.0, "O": 0.38, "Hf": 0.05, "Nb": 0.09, "W": 0.49}, "threshold_shift_V": -0.996, "largest_force_left_eV_per_angstrom": 0.088, "dopants": {"Nb": {"effective_coordination_number": 4.69, "oxygen_bond_angstrom": 1.902, "share_of_its_oxygens_on_Si": 0.12, "share_of_its_oxygens_on_Hf": 0.44}, "W": {"effective_coordination_number": 4.35, "oxygen_bond_angstrom": 1.834, "share_of_its_oxygens_on_Si": 0.05, "share_of_its_oxygens_on_Hf": 0.58}}, "Si_O_Si_bridges": 46, "oxygens_on_one_Si": 4, "O_O_bonds": 0}, "structure_from_the_learned_potentials": {"cell_angstrom": [10.5, 10.5, 30.0], "elements": "Si Si Si Si O Si O O O O O O O O Si O Si O O O O Si Si O Si O Si Si O Si O Si O O Si O O Si Si O Si O O O Si O Si O O O O O O O O Si O O O Si O O O O O O Si O O O Si O O O O Hf Hf Hf O O Hf O Hf O Hf O O Hf O O Hf Hf O O Hf Hf O O Hf Hf O O O O Hf O O Hf O Hf O O Hf O O O O O O O Hf O O O O Hf Hf O O O O O Hf Hf O O O O O O O O Hf Hf O O O O Nb O Nb O O O Nb O W O W O O W O O O O O O O O Nb W O O", "tags": "101101010100101010011001100100000010100100011100110111110010110101011110122222222111122111122121111111221112212121212212111211212211122212122222111111111111111111111111111111", "positions_angstrom": [[5.573, 9.888, 12.621], [0.029, 0.477, 6.108], [4.31, 1.201, 10.795], [1.423, 1.037, 9.766], [0.359, 4.674, 5.469], [9.392, 2.474, 10.888], [9.82, 3.483, 7.491], [8.784, 1.146, 11.594], [0.684, 6.24, 7.679], [6.856, 9.822, 11.66], [0.181, 1.954, 5.457], [3.672, 9.9, 7.76], [9.685, 7.434, 10.057], [10.15, 7.222, 5.48], [4.477, 3.911, 9.408], [7.643, 7.976, 5.558], [10.262, 6.255, 9.046], [6.54, 6.491, 7.356], [8.519, 3.264, 5.188], [4.988, 0.092, 9.802], [2.099, 8.876, 12.449], [5.299, 6.483, 8.368], [2.772, 0.63, 7.159], [5.528, 7.045, 14.701], [8.366, 10.119, 11.254], [7.267, 3.893, 7.41], [9.726, 9.904, 8.629], [2.108, 5.264, 10.898], [4.418, 3.445, 7.859], [9.18, 8.419, 5.984], [9.658, 9.838, 5.309], [4.358, 3.107, 6.289], [4.987, 6.878, 5.277], [2.139, 1.494, 8.387], [10.487, 4.696, 12.702], [1.559, 10.446, 6.317], [4.642, 8.572, 12.214], [0.732, 6.16, 6.049], [6.57, 6.749, 5.768], [5.274, 8.008, 8.965], [3.713, 6.039, 5.94], [9.44, 8.628, 7.604], [3.912, 6.239, 7.544], [4.905, 2.644, 10.34], [4.312, 9.303, 9.1], [2.906, 6.604, 11.367], [8.556, 4.02, 8.365], [9.779, 0.637, 7.553], [4.766, 0.772, 12.293], [9.954, 6.163, 12.287], [2.232, 6.563, 5.547], [0.344, 2.124, 10.266], [5.414, 5.266, 9.446], [9.255, 8.953, 12.0], [8.455, 3.12, 9.717], [9.133, 7.368, 11.618], [7.074, 5.351, 5.117], [8.817, 5.601, 8.688], [9.544, 3.572, 12.058], [9.993, 3.36, 5.88], [0.769, 5.46, 10.022], [2.679, 1.053, 10.8], [3.708, 4.437, 5.592], [0.616, 10.118, 9.494], [3.584, 1.677, 6.2], [1.552, 4.553, 12.252], [7.146, 3.866, 5.786], [3.041, 4.323, 10.007], [3.081, 8.8, 10.023], [8.483, 9.989, 9.638], [3.217, 8.185, 11.493], [5.812, 2.971, 5.555], [0.628, 0.285, 21.182], [0.744, 6.649, 24.83], [7.748, 6.649, 24.823], [4.247, 0.03, 23.352], [5.997, 2.695, 24.453], [7.747, 0.032, 23.354], [5.997, 4.165, 23.06], [9.499, 6.694, 22.867], [9.496, 2.694, 24.459], [7.785, 5.397, 21.246], [2.476, 10.325, 16.657], [7.991, 0.081, 17.21], [6.255, 0.115, 15.956], [5.998, 6.693, 22.867], [9.498, 4.166, 23.069], [2.309, 6.636, 20.638], [5.66, 8.278, 19.637], [3.435, 8.578, 17.565], [0.994, 9.697, 19.583], [7.748, 5.28, 23.35], [7.743, 3.842, 24.88], [0.426, 7.795, 19.941], [0.747, 5.282, 23.355], [4.391, 4.568, 19.052], [4.823, 3.104, 20.304], [1.064, 9.545, 15.299], [7.755, 4.167, 18.973], [4.217, 9.708, 19.5], [0.717, 5.536, 21.266], [6.214, 5.477, 19.261], [2.494, 1.446, 22.87], [2.496, 9.418, 23.069], [9.338, 1.292, 20.749], [7.765, 2.645, 20.343], [8.253, 2.765, 17.484], [0.745, 0.032, 23.356], [5.999, 1.442, 22.87], [6.219, 6.726, 20.809], [2.493, 6.697, 22.872], [7.96, 7.936, 20.664], [4.247, 5.281, 23.351], [7.648, 0.203, 21.197], [4.249, 6.647, 24.825], [2.687, 5.592, 19.06], [9.496, 9.417, 23.064], [4.248, 3.84, 24.878], [4.446, 0.2, 21.199], [5.998, 9.415, 23.063], [5.936, 1.583, 20.76], [10.133, 2.093, 19.009], [4.282, 5.85, 21.076], [0.746, 1.4, 24.83], [9.354, 10.217, 19.424], [7.505, 9.355, 19.246], [2.497, 2.694, 24.456], [8.286, 8.0, 17.959], [7.745, 9.091, 24.88], [0.744, 9.092, 24.881], [8.381, 7.094, 15.2], [0.264, 6.119, 16.791], [9.51, 6.539, 20.68], [2.496, 7.945, 24.457], [4.248, 9.089, 24.879], [0.747, 3.842, 24.883], [2.26, 1.572, 15.628], [7.747, 1.4, 24.829], [2.737, 8.609, 20.313], [4.246, 1.398, 24.824], [2.497, 4.167, 23.066], [9.496, 1.446, 22.873], [5.997, 7.943, 24.453], [9.496, 7.944, 24.453], [5.902, 3.537, 17.73], [5.984, 0.325, 19.084], [2.659, 0.218, 18.692], [10.118, 1.724, 16.018], [6.867, 3.488, 16.096], [2.876, 6.863, 15.372], [2.03, 8.436, 14.285], [3.601, 9.188, 15.157], [6.08, 9.922, 14.141], [5.388, 5.384, 12.567], [8.835, 6.648, 16.846], [7.201, 4.667, 14.418], [4.489, 7.599, 16.341], [4.677, 6.118, 17.228], [6.572, 6.112, 13.535], [7.61, 6.932, 12.173], [4.488, 0.935, 16.515], [3.522, 2.745, 16.184], [0.025, 4.537, 14.324], [4.996, 3.327, 15.302], [2.522, 4.189, 15.571], [0.818, 6.99, 14.147], [0.519, 10.339, 17.602], [7.131, 1.824, 15.347], [9.218, 5.493, 19.002], [3.317, 3.128, 17.883], [1.239, 5.586, 15.347], [9.532, 1.149, 17.501], [7.727, 5.134, 16.928], [5.893, 8.714, 16.728]]}, "structure_after_r2SCAN": {"cell_angstrom": [10.5, 10.5, 30.0], "elements": "Si Si Si Si O Si O O O O O O O O Si O Si O O O O Si Si O Si O Si Si O Si O Si O O Si O O Si Si O Si O O O Si O Si O O O O O O O O Si O O O Si O O O O O O Si O O O Si O O O O Hf Hf Hf O O Hf O Hf O Hf O O Hf O O Hf Hf O O Hf Hf O O Hf Hf O O O O Hf O O Hf O Hf O O Hf O O O O O O O Hf O O O O Hf Hf O O O O O Hf Hf O O O O O O O O Hf Hf O O O O Nb O Nb O O O Nb O W O W O O W O O O O O O O O Nb W O O", "tags": "101101010100101010011001100100000010100100011100110111110010110101011110122222222111122111122121111111221112212121212212111211212211122212122222111111111111111111111111111111", "positions_angstrom": [[5.59, 9.937, 12.646], [0.029, 0.477, 6.108], [4.314, 1.21, 10.786], [1.426, 1.04, 9.769], [0.359, 4.674, 5.469], [9.416, 2.506, 10.902], [9.82, 3.483, 7.491], [8.808, 1.178, 11.6], [0.684, 6.24, 7.679], [6.889, 9.858, 11.704], [0.181, 1.954, 5.457], [3.672, 9.9, 7.76], [9.66, 7.444, 10.057], [10.15, 7.222, 5.48], [4.473, 3.925, 9.404], [7.643, 7.976, 5.558], [10.259, 6.267, 9.052], [6.54, 6.491, 7.356], [8.519, 3.264, 5.188], [5.0, 0.1, 9.799], [2.125, 8.95, 12.45], [5.299, 6.483, 8.368], [2.772, 0.63, 7.159], [5.477, 7.18, 14.795], [8.391, 10.151, 11.267], [7.267, 3.893, 7.41], [9.726, 9.904, 8.629], [2.123, 5.306, 10.908], [4.418, 3.445, 7.859], [9.18, 8.419, 5.984], [9.658, 9.838, 5.309], [4.358, 3.107, 6.289], [4.987, 6.878, 5.277], [2.139, 1.494, 8.387], [10.512, 4.737, 12.721], [1.559, 10.446, 6.317], [4.673, 8.61, 12.232], [0.732, 6.16, 6.049], [6.57, 6.749, 5.768], [5.277, 8.011, 8.955], [3.713, 6.039, 5.94], [9.44, 8.628, 7.604], [3.912, 6.239, 7.544], [4.895, 2.657, 10.331], [4.319, 9.309, 9.103], [2.923, 6.639, 11.392], [8.556, 4.02, 8.365], [9.779, 0.637, 7.553], [4.779, 0.806, 12.284], [9.973, 6.19, 12.274], [2.232, 6.563, 5.547], [0.358, 2.139, 10.265], [5.428, 5.266, 9.441], [9.309, 8.997, 11.99], [8.47, 3.138, 9.728], [9.146, 7.406, 11.639], [7.074, 5.351, 5.117], [8.817, 5.601, 8.688], [9.584, 3.6, 12.072], [9.993, 3.36, 5.88], [0.786, 5.503, 10.027], [2.686, 1.052, 10.796], [3.708, 4.437, 5.592], [0.618, 10.12, 9.491], [3.584, 1.677, 6.2], [1.57, 4.583, 12.256], [7.146, 3.866, 5.786], [3.049, 4.366, 10.007], [3.103, 8.812, 10.04], [8.488, 10.012, 9.645], [3.239, 8.22, 11.524], [5.812, 2.971, 5.555], [0.554, 0.435, 21.218], [0.681, 6.839, 24.88], [7.685, 6.838, 24.873], [4.184, 0.22, 23.403], [5.934, 2.884, 24.503], [7.684, 0.222, 23.404], [5.934, 4.355, 23.111], [9.436, 6.883, 22.918], [9.433, 2.884, 24.51], [7.719, 5.582, 21.285], [2.372, 10.48, 16.677], [7.904, 0.235, 17.241], [6.176, 0.261, 15.982], [5.935, 6.882, 22.918], [9.435, 4.355, 23.119], [2.237, 6.827, 20.696], [5.572, 8.477, 19.71], [3.32, 8.722, 17.584], [0.913, 9.862, 19.615], [7.684, 5.47, 23.4], [7.68, 4.032, 24.931], [0.355, 7.966, 19.978], [0.684, 5.472, 23.406], [4.316, 4.757, 19.14], [4.802, 3.3, 20.38], [0.976, 9.667, 15.294], [7.667, 4.354, 19.05], [4.14, 9.916, 19.565], [0.65, 5.716, 21.312], [6.139, 5.68, 19.309], [2.431, 1.635, 22.921], [2.433, 9.608, 23.119], [9.278, 1.464, 20.796], [7.718, 2.825, 20.404], [8.158, 2.915, 17.556], [0.682, 0.222, 23.406], [5.936, 1.632, 22.92], [6.151, 6.922, 20.862], [2.43, 6.886, 22.922], [7.899, 8.106, 20.668], [4.184, 5.47, 23.402], [7.593, 0.381, 21.247], [4.186, 6.837, 24.876], [2.612, 5.781, 19.118], [9.433, 9.606, 23.114], [4.185, 4.029, 24.929], [4.375, 0.398, 21.246], [5.935, 9.604, 23.114], [5.894, 1.761, 20.82], [10.082, 2.232, 19.035], [4.215, 6.034, 21.123], [0.683, 1.589, 24.881], [9.269, 10.402, 19.445], [7.426, 9.527, 19.274], [2.434, 2.884, 24.506], [8.205, 8.174, 17.962], [7.682, 9.28, 24.931], [0.681, 9.282, 24.932], [8.25, 7.202, 15.202], [0.155, 6.343, 16.788], [9.449, 6.705, 20.725], [2.433, 8.134, 24.507], [4.184, 9.279, 24.93], [0.684, 4.032, 24.933], [2.168, 1.748, 15.73], [7.684, 1.589, 24.88], [2.664, 8.801, 20.357], [4.183, 1.588, 24.875], [2.434, 4.356, 23.117], [9.433, 1.635, 22.924], [5.934, 8.132, 24.503], [9.433, 8.133, 24.504], [5.826, 3.718, 17.807], [5.914, 0.518, 19.134], [2.575, 0.378, 18.696], [10.016, 1.88, 16.046], [6.795, 3.626, 16.186], [2.789, 7.034, 15.446], [1.986, 8.579, 14.303], [3.536, 9.351, 15.168], [6.056, 10.005, 14.178], [5.406, 5.554, 12.654], [8.732, 6.803, 16.87], [7.163, 4.793, 14.5], [4.414, 7.76, 16.407], [4.608, 6.295, 17.313], [6.578, 6.269, 13.649], [7.642, 7.028, 12.257], [4.416, 1.089, 16.539], [3.456, 2.909, 16.276], [0.026, 4.64, 14.345], [4.918, 3.514, 15.386], [2.45, 4.356, 15.676], [0.824, 7.084, 14.102], [0.422, 10.472, 17.616], [7.024, 1.974, 15.394], [9.14, 5.669, 19.036], [3.268, 3.277, 17.979], [1.179, 5.746, 15.392], [9.457, 1.297, 17.533], [7.639, 5.292, 16.996], [5.803, 8.888, 16.821]]}, "run_times": ["melt and quench of 2 cells with the learned potential PET-MAD, 64 runs (174 atoms): 2,181 to 5,642 s each on 4 vCPUs (AMD EPYC, Intel Xeon).", "r²SCAN relaxation, 128 runs (174 atoms): 111 to 949 s each on 16 vCPUs (AMD EPYC, Intel Xeon).", "HSE06 single point, 4 runs (174 atoms): 442 to 530 s each on 16 vCPUs (AMD EPYC)."]}